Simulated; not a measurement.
{"formula": "NdBN2", "space_group": "R-3c", "property": "refractive index and optical absorption", "method": {"name": "r²SCAN by independent particles, moved to HSE06's gap, without excitons, local fields, phonons or spin–orbit coupling", "program": "our DFT code", "known_error": "We have no test with 4f electrons held in the core, and in our tests on 54 other crystals with direct gaps over 1.2 eV, it missed the refractive index measured below the gap by 3% on average."}, "notes": ["The 4f electrons of Nd are held in the core, so every transition from or to them is missing, and the real crystal can absorb light below these onsets.", "The onsets share the error of HSE06's gap. In our tests on six semiconductors with 4f electrons in the core, HSE06's gap was narrower than the measured one, mostly an edge of absorption, by 0.35 eV on average and by up to 0.6.", "The remaining notes are on the crystal's structure and ground state.", "Nd is calculated as trivalent, with its 4f electrons held in the core, so their moment and levels are left out. Its PAW file is pslibrary's, regenerated with an added f projector that was set by agreement with VASP.", "The gap in r²SCAN is usually too narrow, but the 4f levels that are left out, above all Pr's and Tb's, can really lie inside a wide gap, and make the real one narrower still."], "structure": {"cell": {"a": 12.134, "c": 6.951}, "sites": [["Nd", "18e", 0.4545, 0, 0.25], ["B", "18e", 0.1193, 0, 0.25], ["N", "18e", 0.2409, 0, 0.25], ["N", "18e", 0.8778, 0, 0.25]], "relaxed_in": "r²SCAN", "starting_structure": "a calculated one from the Materials Project"}, "values": {"refractive_index_at_long_wavelengths": 2.39, "electronic_permittivity": 5.69, "refractive_index_at_589_nm": 2.48, "refractive_index_at_589_nm_by_polarisation": {"across c": 2.51, "along c": 2.42}, "birefringence_at_long_wavelengths": 0.084, "birefringence_at_589_nm": 0.088, "abbe_number": 19, "onset_of_direct_absorption_at_1_per_μm_eV": 3.41, "onset_above_band_gap_eV": 0.21, "onset_of_direct_absorption_at_10_per_μm_eV": 4.2, "direct_absorption_at_589_nm_per_μm": 0, "efficiency_of_an_ideal_solar_cell_0.5_μm_thick_by_direct_absorption_percent": 1.7}, "ground_state": {"method": "r²SCAN", "program": "our DFT code", "energy_above_hull_meV_per_atom": 0, "magnetic_order_without_4f_moments": "none"}, "notes_on_the_results": {"notes": ["Every transition is moved up by 0.65 eV, which makes the least direct gap 3.20 eV, as in HSE06. That is also its band gap.", "The transition across r²SCAN's least direct gap, at Γ, is forbidden or nearly so: its Kane energy 2|p|²/m is under 0.01 eV. The first transition at that point whose mean Kane energy is 1 eV or more lies 1.13 eV higher.", "The polarisations' onsets lie close together: their spread, from where one reaches 1 per μm to where all do, is 0.03 eV.", "Up to 10 eV, the mean ε₂, smoothed by 0.1 eV, has peaks of 6.9 at 6.5 eV and 7.0 at 8.1 eV."]}, "run_times": {"this_property": ["Our DFT code, HSE06 single point with band energies (24 atoms, 32 k-points, bands at 1 k-point): 2.0 min on 16 vCPUs (Intel Xeon).", "Our DFT code, r²SCAN single point with independent-particle optics (24 atoms, 4×4×4 k-mesh, 169 bands, k·p interpolation between the k-points): 72 s on 4 vCPUs (Intel Xeon).", "Our DFT code, r²SCAN single point with independent-particle optics (24 atoms, 4×4×4 k-mesh, 1 k-point for the optics, 67 empty bands): 22 s on 4 vCPUs (Intel Xeon).", "Together these used 38 vCPU-minutes."]}}